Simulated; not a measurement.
{"formula": "Sn3O4", "space_group": "P2_1/c", "property": "Seebeck coefficient against doping and temperature", "of": {"carriers": "electrons"}, "method": {"name": "Boltzmann equation at a constant relaxation time, on r²SCAN's bands with spin–orbit coupling and without rVV10", "program": "The DFT code and BoltzTraP2 26.3.1", "known_error": "In our only tests with gaps over 1 eV in r²SCAN, on three oxides and TiCoSb, whose gaps reach 2.2 eV, it fell short of all 14 measured coefficients, typically by a third."}, "notes": ["BoltzTraP2 interpolated the bands from 509 k-points that symmetry leaves distinct, and misses further points near the edges by about 1 meV.", "Each mass is that of one parabolic band with as many electrons and the same conductivity or Seebeck coefficient.", "The values without an axis are for grains of all orientations side by side. In so low a symmetry the axes are the conductivity's principal ones, which are found anew at each doping and temperature.", "While one sign of carrier conducts, the coefficient depends on how the relaxation time changes with energy, and not on its length. The second set of values has scattering in proportion to the density of states, which in doped crystals missed measurements by more, nearly always falling short, and sometimes had the wrong sign.", "The highest power factor is sought among the dopings of 10¹⁷ to 10²¹ per cm³ that give the coefficient the carriers' own sign, and leave the Fermi level within 0.5 eV of the gap.", "Doping only moves the Fermi level in the static crystal's bands, which is crude at 10²¹ per cm³. Phonon drag and polarons are left out, and whether the crystal can be so doped or so heated isn't calculated.", "The remaining notes are on the crystal's structure and ground state.", "The gap in r²SCAN+rVV10 is typically 20 to 30% too narrow, by our tests."], "structure": {"cell": {"a": 8.142, "b": 4.843, "c": 5.751, "beta": 94.85}, "sites": [["Sn", "2a", 0, 0, 0], ["Sn", "4e", 0.3263, 0.0018, 0.7091], ["O", "4e", 0.0966, 0.1976, 0.7246], ["O", "4e", 0.2313, 0.6803, 0.5027]], "relaxed_in": "r²SCAN+rVV10", "starting_structure": "a calculated one from the Materials Cloud three-dimensional crystals database, as copied in the data set Massive Atomic Diversity"}, "values": {"net_doping_per_cm3": [1e+18, 1e+19, 1e+20, 1e+21], "seebeck_coefficient_microvolt_per_K": {"300 K": [-498, -302, -124, -26], "600 K": [-582, -385, -194, -53], "900 K": [-631, -434, -240, -81]}, "seebeck_coefficient_with_scattering_by_density_of_states_microvolt_per_K": {"300 K": [-448, -256, -97, -17], "600 K": [-540, -343, -158, -24], "900 K": [-587, -390, -197, -36]}, "seebeck_coefficient_by_axis_microvolt_per_K": {"best conducting": {"300 K": [-502, -306, -128, -30], "600 K": [-587, -390, -199, -53], "900 K": [-636, -438, -243, -76]}, "second": {"300 K": [-500, -304, -123, -34], "600 K": [-572, -374, -180, -75], "900 K": [-610, -412, -215, -118]}, "third": {"300 K": [-478, -282, -109, 13], "600 K": [-569, -372, -187, -15], "900 K": [-634, -436, -247, -64]}}, "conductivity_over_relaxation_time_1e18_per_ohm_m_s": {"300 K": [0.049, 0.48, 4.6, 37], "600 K": [0.046, 0.45, 4.4, 36], "900 K": [0.043, 0.43, 4.2, 35]}, "conductivity_over_relaxation_time_by_axis_1e18_per_ohm_m_s": {"best conducting": {"300 K": [0.096, 0.96, 9.5, 85], "600 K": [0.094, 0.94, 9.2, 82], "900 K": [0.09, 0.9, 8.9, 77]}, "second": {"300 K": [0.026, 0.25, 2.5, 16], "600 K": [0.023, 0.23, 2.2, 16], "900 K": [0.02, 0.2, 1.9, 17]}, "third": {"300 K": [0.024, 0.24, 2.0, 11], "600 K": [0.02, 0.19, 1.8, 11], "900 K": [0.018, 0.18, 1.7, 11]}}, "fermi_level_above_the_conduction_band_bottom_eV": {"300 K": [-0.08, -0.02, 0.06, 0.33], "600 K": [-0.23, -0.1, 0.04, 0.33], "900 K": [-0.39, -0.21, -0.01, 0.31]}, "conductivity_mass_in_electron_masses": {"300 K": [0.58, 0.58, 0.61, 0.76], "600 K": [0.62, 0.62, 0.64, 0.78], "900 K": [0.66, 0.66, 0.67, 0.81]}, "seebeck_mass_in_electron_masses": {"300 K": [1.0, 1.0, 1.0, 0.87], "600 K": [1.0, 0.99, 0.98, 0.89], "900 K": [0.97, 0.97, 0.96, 0.94]}, "highest_power_factor_over_relaxation_time_1e10_W_per_m_K2_s": {"300 K": 7.3, "600 K": 18, "900 K": 29}, "doping_at_that_power_factor_per_cm3": {"300 K": 7e+19, "600 K": 2e+20, "900 K": 3e+20}, "seebeck_coefficient_at_that_power_factor_microvolt_per_K": {"300 K": -148, "600 K": -151, "900 K": -154}, "gap_of_these_bands_eV": 2.11}, "ground_state": {"method": "r²SCAN+rVV10", "program": "dft", "energy_above_hull_meV_per_atom": 25, "magnetic_order": "none"}, "notes_on_the_results": {"notes": ["The bands have a gap of 2.11 eV, against a gap of 2.12 eV without spin–orbit coupling.", "Within 0.3 eV of their bottom, the conduction bands have minima at a point near k = (0.5, 0.12, 0) (2 valleys). Here k is in the reciprocal axes of the conventional cell. Valleys with a barrier of under 15 meV between them count as one."]}, "run_times": {"this_property": ["r²SCAN single point, 2 runs (14 atoms): 11 s (48 k-points) and 17 s (160 k-points) on 4 vCPUs.", "r²SCAN single point with band energies (14 atoms, 48 k-points, bands at 97 k-points): 17 s on 16 vCPUs (Intel Xeon).", "r²SCAN single point with band energies, 2 runs (14 atoms, 48 k-points): 12 s (bands at 10 k-points) and 21 s (bands at 24 k-points) on 4 vCPUs.", "r²SCAN+SOC single point with band energies, 3 runs (14 atoms, 48 k-points): from 42 s (bands at 53 k-points) to 7.4 min (bands at 259 k-points) on 16 vCPUs, summing to 11 min.", "BoltzTraP2, band interpolation and Boltzmann transport (14 atoms, 6 bands, 509 irreducible k-points): 7 s on 4 vCPUs (AMD EPYC).", "BoltzTraP2, band interpolation and search for valleys (14 atoms, 6 bands, 509 irreducible k-points): 3 s on 4 vCPUs (AMD EPYC).", "Together these used 3.1 vCPU-hours."]}}